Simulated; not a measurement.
{"formula": "Rb3VTe3Se", "space_group": "R3m", "property": "Bader charges", "method": {"name": "r²SCAN+rVV10, with Bader's analysis of the density", "program": "our DFT code", "known_error": "In our tests on over 100 crystals, our DFT code's and VASP's mean charges of an element differed by 0.01 e in the median, and by about 0.3 e at most, in perchlorates, where our DFT code's match a calculation with all the electrons."}, "notes": ["A Bader charge is not an oxidation state: in a salt it's usually smaller, and in an alloy it also counts how the atoms share the space.", "Our own script averages the atoms' charges, and gives any maximum of the density on a bond between two like atoms of a non-metal or metalloid to those atoms.", "The values leave out spin–orbit coupling.", "The remaining notes are on the crystal's structure and ground state.", "Without spin–orbit coupling, a narrow gap in r²SCAN+rVV10 of a compound of Sb, Te, Hg or Tl can be too wide as well as too narrow."], "structure": {"cell": {"a": 12.266, "c": 7.2}, "sites": [["Rb", "9b", 0.1537, 0.8463, 0], ["V", "3a", 0, 0, 0.626], ["Te", "9b", 0.1128, 0.8872, 0.515], ["Se", "3a", 0, 0, 0.9373]], "relaxed_in": "r²SCAN+rVV10", "starting_structure": "a calculated one from the Open Quantum Materials Database"}, "values": {"mean_charges_e": {"Rb": 0.79, "V": 1.28, "Te": -0.92, "Se": -0.9}, "mean_basin_volumes_Å3": {"Rb": 30.5, "V": 12.4, "Te": 54.9, "Se": 44.1}}, "ground_state": {"method": "r²SCAN+rVV10", "program": "our DFT code", "energy_above_hull_meV_per_atom": 70, "magnetic_order": "none"}, "run_times": {"this_property": ["Our DFT code, r²SCAN+rVV10 single point with Bader charges (8 atoms, 135 k-points): 42 s on 4 vCPUs (Intel Xeon)."]}}